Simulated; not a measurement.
{"formula": "Ba2AgIn", "space_group": "P2_1/m", "property": "plasma frequency and Fermi velocity", "method": {"name": "r²SCAN", "program": "The DFT code and BoltzTraP2 26.3.1", "known_error": "In our tests on 28 metals, its plasma frequencies missed the measured ones by 13% in the median and were mostly too high, most of all in the magnets Fe and FeSn, at 1.7 and 2.6 times the measured."}, "notes": ["BoltzTraP2 interpolated the bands from 10780 irreducible k-points. The sums over the Fermi surface are at 300 K, without spin–orbit coupling. The plasma frequency is Drude's, unscreened. All electrons are taken to have one mean free path λ, which isn't calculated. Correlations that make electrons heavier are left out."], "caution": "Some of these results are doubtful; see the notes after them.", "values": {"plasma_frequency_eV": 1.03, "rms_fermi_velocity_1e5_m_per_s": 2.85, "resistivity_times_mean_free_path_1e-16_ohm_m2": 154, "lowest_plasma_frequency_eV": 0.59, "highest_plasma_frequency_eV": 1.42, "resistivity_times_mean_free_path_along_best_axis_1e-16_ohm_m2": 89.1, "resistivity_times_mean_free_path_along_worst_axis_1e-16_ohm_m2": 341}, "structure": {"cell": {"a": 6.442, "b": 5.15, "c": 9.675, "beta": 103.23}, "sites": [["Ba", "2e", 0.2134, 0.25, 0.4177], ["Ba", "2e", 0.7208, 0.25, 0.9405], ["Ag", "2e", 0.6689, 0.25, 0.2809], ["In", "2e", 0.1728, 0.25, 0.7718]], "relaxed_in": "r²SCAN", "starting_structure": "a calculated one from the Alexandria database"}, "ground_state": {"method": "r²SCAN", "program": "dft", "energy_above_hull_meV_per_atom": 31, "magnetic_order": "none"}, "notes_on_the_results": {"notes": ["The plasma frequency is 1.42 eV along b, 0.89 at 15° from [101] and 0.59 at 8° from [10−1], with a root mean square of 1.03. On their own k-mesh, these sums have 0.19 states per eV and atom at the Fermi level.", "The resistivity times λ is 89.1 × 10⁻¹⁶ Ω m² along b, 187 at 16° from [101] and 341 at 7° from [10−1], with a harmonic mean of 154.", "In this method it has few carriers, whose number rests on a slight overlap of the bands, so these figures are only rough."]}, "run_times": {"this_property": ["r²SCAN single point with band energies, 5 runs (8 atoms, 144 k-points): from 14 s (bands at 77 k-points) to 22 s (bands at 490 k-points) on 16 vCPUs, summing to 87 s.", "BoltzTraP2, band interpolation and Boltzmann transport, 4 runs (8 atoms): from 3 s (6 bands, 77 irreducible k-points) to 9 s (7 bands, 1,349 irreducible k-points) on 4 vCPUs (AMD EPYC), summing to 20 s.", "BoltzTraP2, band interpolation and Boltzmann transport, 2 runs (8 atoms, 7 bands): 61 s (3,860 irreducible k-points) and 5.5 min (10,780 irreducible k-points) on 32 vCPUs.", "r²SCAN single point with band energies, 13 runs (8 atoms, 144 k-points): from 18 s (bands at 320 k-points) to 53 s (bands at 1,797 k-points) on 16 vCPUs (AMD EPYC), summing to 8.5 min.", "Together these used 6.1 vCPU-hours."]}}